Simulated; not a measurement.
{"series": "Cu(Cp)* → Cu(cyclo[CCHCHCHCH])* + H* (Cp is cyclopentadienyl, C5H5), on the clean faces of conductors", "what_changes": "the face", "about": "These values are gathered from the members' own records, and the series may have further members that aren't given here. A pair of members is compared in the methods that have both. The methods disagree on it if two put it in opposite orders, each by more than any stated margin, and it's otherwise too close to tell if one is within that margin. Signs are counted likewise. A percentage is null where the mean size is within the margin. Agreement between methods doesn't show that they're right.", "quantities": [{"quantity": "the reaction's energy, in eV", "methods_and_checks": ["Plane-wave PAW DFT. rev-vdW-DF2 made the structures and vibrations, from starts that learned potentials proposed, and r²SCAN+rVV10, optB88-vdW and RPBE are single points on those structures. optB88-vdW is close kin to rev-vdW-DF2, so their agreement shows little, and RPBE has no dispersion, so it binds large fragments too weakly. A star marks what is adsorbed. Each fragment is alone in its cell on a clean face, where a film that grows is crowded and rough. Energies are electronic, with no zero-point energy unless they say so. Against 9 binding energies of H, O and small molecules on Ru, Rh and Ir, derived from measurements, the mean absolute error was 0.33 eV (29% of the mean size) in rev-vdW-DF2, 0.49 (43%) in r²SCAN+rVV10, 0.33 (29%) in optB88-vdW and 0.29 (25%) in RPBE. In rev-vdW-DF2, all of them were too strong. RPBE's error is mostly that of NH₃ and two alkanes, which it binds too weakly or not at all. In rev-vdW-DF2, 7 differences between them of over 0.2 eV (0.61 on average) were 25% off, and 100% had the right sign. So rev-vdW-DF2 missed our pass mark (0.2 eV and 25%, with differences under 50% off and 85% right in sign). Trends between faces are barely tested. No measured case had a halogen, a precursor or a large ligand, or was on Mo or a compound. In all 26 whole reactions that were checked against tabulated enthalpies (of metal halides, carbonyls and RuO₄), all four methods put the way from the gaseous precursor to the film too far uphill, by a mean 1.6 to 1.9 eV a molecule (47% to 57% of the mean size). Their spread doesn't show this error, and how it's shared among the steps is unknown."], "members": [{"member": "Cu(111)", "note": "Cu(cyclo[CCHCHCHCH])* has a ring that lies on the slab, and holds its Cu by only one carbon, so it's well on the way to splitting.", "rev-vdW-DF2": 0.73, "r²SCAN+rVV10": 0.53, "optB88-vdW": 0.82, "RPBE": 1.43}, {"member": "η₂-CuAl(001)", "rev-vdW-DF2": 0.15, "r²SCAN+rVV10": 0.21, "optB88-vdW": 0.06, "RPBE": 0.35}, {"member": "θ-CuAl₂(001)", "rev-vdW-DF2": 0.1, "r²SCAN+rVV10": 0.11, "optB88-vdW": 0.07, "RPBE": 0.5}, {"member": "θ-CuAl₂(101)", "rev-vdW-DF2": 0.53, "r²SCAN+rVV10": 0.53, "optB88-vdW": 0.52, "RPBE": 0.41}], "agreement": {"margin": 0.05, "all methods but RPBE": {"on_each_member's_sign": {"agree": 4, "disagree": 0}, "on_each_pair's_order": {"agree": 4, "disagree": 0, "too_close_to_tell": 2}}, "all methods": {"on_each_member's_sign": {"agree": 4, "disagree": 0}, "on_each_pair's_order": {"agree": 3, "disagree": 2, "too_close_to_tell": 1}}, "r²SCAN+rVV10 against rev-vdW-DF2": {"on_each_member's_sign": {"agree": 4, "disagree": 0}, "on_each_pair's_order": {"agree": 4, "disagree": 0, "too_close_to_tell": 2}, "mean_difference": -0.0325, "mean_absolute_difference_as_percent_of_the_mean_size": 17.9, "mean_absolute_difference_in_changes_between_members_as_percent_of_their_mean_size": 34.8}, "optB88-vdW against rev-vdW-DF2": {"on_each_member's_sign": {"agree": 4, "disagree": 0}, "on_each_pair's_order": {"agree": 5, "disagree": 0, "too_close_to_tell": 1}, "mean_difference": -0.01, "mean_absolute_difference_as_percent_of_the_mean_size": 14.6, "mean_absolute_difference_in_changes_between_members_as_percent_of_their_mean_size": 24.7}, "RPBE against rev-vdW-DF2": {"on_each_member's_sign": {"agree": 4, "disagree": 0}, "on_each_pair's_order": {"agree": 4, "disagree": 1, "too_close_to_tell": 1}, "mean_difference": 0.295, "mean_absolute_difference_as_percent_of_the_mean_size": 94.0, "mean_absolute_difference_in_changes_between_members_as_percent_of_their_mean_size": 117.2}}}, {"quantity": "the barrier, as the rise from the reactants to the highest of them, the top and the products, in eV", "methods_and_checks": ["Plane-wave PAW DFT. rev-vdW-DF2 made the structures and vibrations, from starts that learned potentials proposed, and r²SCAN+rVV10, optB88-vdW and RPBE are single points on those structures. optB88-vdW is close kin to rev-vdW-DF2, so their agreement shows little, and RPBE has no dispersion, so it binds large fragments too weakly. A star marks what is adsorbed. Each fragment is alone in its cell on a clean face, where a film that grows is crowded and rough. Energies are electronic, with no zero-point energy unless they say so. Against 15 barriers of small molecules on Ru, Rh, Ir and NiAl, derived from measurements (three are those of functionals that match molecular beams, one of them RPBE), the mean absolute error was 0.41 eV (46% of the mean size) in rev-vdW-DF2, 0.50 (55%) in r²SCAN+rVV10, 0.35 (39%) in optB88-vdW and 0.16 (18%) in RPBE. On average rev-vdW-DF2 put the 7 from the gas 0.56 eV (77%) too low, the 5 splittings on the surface 0.29 eV (31%) too low and the 3 recombinations 0.28 eV (22%) too high. In rev-vdW-DF2, 29 differences between them of over 0.2 eV (0.87 on average) were 58% off, and 86% had the right sign. So rev-vdW-DF2 missed our pass mark (0.2 eV and 25%, with differences under 50% off and 85% right in sign). RPBE met it. Trends between faces are barely tested. No measured case had a halogen, a precursor or a large ligand, or was on Mo or a silicide. In all 26 whole reactions that were checked against tabulated enthalpies (of metal halides, carbonyls and RuO₄), all four methods put the way from the gaseous precursor to the film too far uphill, by a mean 1.6 to 1.9 eV a molecule (47% to 57% of the mean size). Their spread doesn't show this error, and how it's shared among the steps is unknown."], "members": [{"member": "Cu(111)", "note": "Cu(cyclo[CCHCHCHCH])* has a ring that lies on the slab, and holds its Cu by only one carbon, so it's well on the way to splitting.", "rev-vdW-DF2": 1.58, "r²SCAN+rVV10": 1.51, "optB88-vdW": 1.69, "RPBE": 2.14}, {"member": "η₂-CuAl(001)", "rev-vdW-DF2": 1.34, "r²SCAN+rVV10": 1.5, "optB88-vdW": 1.33, "RPBE": 1.49}, {"member": "θ-CuAl₂(001)", "rev-vdW-DF2": 1.37, "r²SCAN+rVV10": 1.4, "optB88-vdW": 1.41, "RPBE": 1.84}, {"member": "θ-CuAl₂(101)", "rev-vdW-DF2": 1.43, "r²SCAN+rVV10": 1.47, "optB88-vdW": 1.49, "RPBE": 1.35}], "agreement": {"margin": 0.05, "all methods but RPBE": {"on_each_member's_sign": {"agree": 4, "disagree": 0}, "on_each_pair's_order": {"agree": 2, "disagree": 1, "too_close_to_tell": 3}}, "all methods": {"on_each_member's_sign": {"agree": 4, "disagree": 0}, "on_each_pair's_order": {"agree": 1, "disagree": 3, "too_close_to_tell": 2}}, "r²SCAN+rVV10 against rev-vdW-DF2": {"on_each_member's_sign": {"agree": 4, "disagree": 0}, "on_each_pair's_order": {"agree": 2, "disagree": 0, "too_close_to_tell": 4}, "mean_difference": 0.04, "mean_absolute_difference_as_percent_of_the_mean_size": 5.2, "mean_absolute_difference_in_changes_between_members_as_percent_of_their_mean_size": 89.7}, "optB88-vdW against rev-vdW-DF2": {"on_each_member's_sign": {"agree": 4, "disagree": 0}, "on_each_pair's_order": {"agree": 5, "disagree": 0, "too_close_to_tell": 1}, "mean_difference": 0.05, "mean_absolute_difference_as_percent_of_the_mean_size": 3.8, "mean_absolute_difference_in_changes_between_members_as_percent_of_their_mean_size": 48.7}, "RPBE against rev-vdW-DF2": {"on_each_member's_sign": {"agree": 4, "disagree": 0}, "on_each_pair's_order": {"agree": 3, "disagree": 2, "too_close_to_tell": 1}, "mean_difference": 0.275, "mean_absolute_difference_as_percent_of_the_mean_size": 22.0, "mean_absolute_difference_in_changes_between_members_as_percent_of_their_mean_size": 287.2}}}]}